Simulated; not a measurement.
{"reaction": "Ti(OtBu)4 + HF → TiF(OtBu)3 + tBuOH", "what": "Exchange of OtBu in tetrakis(tert-butoxo)titanium with HF, in the gas", "ligands": {"OtBu": "tert-butoxo"}, "about": "Each species is calculated as one uncharged molecule in vacuum, in its lowest form found, whatever its form in a real solid, liquid or vapour. Molecules are chosen to fill series, and some have never been made.", "series": ["Exchange of OtBu in M(OtBu)4 with HF, in the gas", "Exchange of X in TiX4 with HF, in the gas", "Exchange of OtBu in Ti(OtBu)4 with a co-reactant, in the gas"], "method": {"program": "The DFT code, in Gaussian basis sets, with all electrons and scalar relativity (X2C).", "structures": "Shapes, conformers and spins were searched with the learned potential OrbMol-v2. The lowest few of each spin were then relaxed in PBE0-D3(BJ), which also gave the harmonic vibrations. That used x2c-TZVPPall on C and H, and the energies' basis on other atoms.", "energies": "Single points on those structures, each with a search for lower electronic states, in x2c-TZVPPall (quadruple zeta from K on) with added diffuse functions, and with no counterpoise correction. Open shells are unrestricted, and so is a singlet where that lowers it. Each species has the spin that is lowest in ωB97M-V, which is the main method. ωB97M(2) is a double hybrid.", "thermal_terms": "An ideal gas at 1 bar, of rigid rotors with PBE0-D3(BJ)'s unscaled harmonic vibrations. The entropy of modes under about 100 cm⁻¹ is damped by Grimme's formula. Only one conformer counts, so entropies and free energies of floppy molecules are rough. All the methods share these terms, and the spin–orbit shift.", "charges_and_bond_orders": "Intrinsic charges and spin populations come from the DFT code's own form of intrinsic atomic orbitals, and bond orders are Wiberg–Mayer indices in similar orbitals.", "spin_orbit_coupling": "Only degenerate radicals' first-order lowering is counted, from their PBE0 orbitals, or for a free atom from the DFT code's built-in PBE atom."}, "check_against_measurements": "This reaction counts as unchecked, as the check had too few cases like it. On 30 measured exchange enthalpies (nearly all the mean, per ligand, of replacing all of a centre's halides, methyls or hydrides with HF or water), ωB97M-V is off by a mean of 5 kJ/mol (11%), and passes the marks that were set beforehand.", "check_of_the_search": "Of 139 random reactions that were searched again, with 2.5 times the effort and other random starts, 0 of 263 species and 2 of 32 saddles came out over 4 kJ/mol lower. The largest fall in a barrier was 41 kJ/mol (13%). The reaction enthalpies moved by a mean of 0.1 kJ/mol (0.04%). That leaves out 1 whose repeat hadn't ended.", "products_less_reactants": {"enthalpy_at_298_K_kJ_per_mol": {"ωB97M-V": -41.1, "PBE0-D3(BJ)": -39.3, "r²SCAN-D4": -44.5, "ωB97M(2)": -37.3}, "agreement": "The 4 values agree on its sign. They span 7 kJ/mol, or 18% of ωB97M-V's.", "its_parts_kJ_per_mol": {"ωB97M-V electronic energy": -44.6, "spin–orbit shift": 0.0, "PBE0-D3(BJ) zero-point energy": 8.5, "heating to 298 K": -4.9}, "PBE0-D3(BJ)_entropy_at_298_K_J_per_mol_K": 30, "ωB97M-V_Gibbs_energy_at_1_bar_kJ_per_mol": {"298 K": -50, "500 K": -59, "700 K": -68}, "D3(BJ)_dispersion's_part_of_PBE0's_value_kJ_per_mol": 17.5}, "barrier": {"path": "One step, in the reactant's spin, in which one molecule of the co-reactant binds to the centre, and passes a hydrogen to the leaving ligand's donor atom. No other mechanism was searched, and one may be faster. Any complex of the two reactants isn't calculated here. Where a Lewis acid meets a base such as NH3 or H2O, the barrier from their complex can be higher by 100 kJ/mol or more.", "search": "It's the lowest found in 48 tries with the learned potential OrbMol-v2, refined in PBE0-D3(BJ). Only the potential's own saddle, which lies close by, was followed downhill to both sides.", "check_against_measurements": "This kind of step is unchecked, as the check had no such case. A check on 9 measured activation energies (of β-hydride elimination from alkyls of B, Al and Ga, and of the decay of SiH4, Si2H6 and GeH4) missed its marks, as only 5 gave a saddle in PBE0. With ωB97M-V added for such saddles, 9 of the same cases give one, and ωB97M-V is off by a mean of 10 kJ/mol (6.3%), and most on Si2H6, whose saddle lies under its products. Its changes between like molecules are 83% off, and too few are clear for a verdict.", "notes": ["The saddle lies below the separate reactants, which first bind to each other."], "from_the_separate_reactants_to_the_saddle_without_tunnelling": {"enthalpy_at_298_K_kJ_per_mol": {"ωB97M-V": -24.7, "PBE0-D3(BJ)": -23.6, "r²SCAN-D4": -35.1, "ωB97M(2)": -22.8}, "agreement": "The 4 values agree on its sign. They span 12 kJ/mol, or 50% of ωB97M-V's.", "its_parts_kJ_per_mol": {"ωB97M-V electronic energy": -21.1, "spin–orbit shift": 0.0, "PBE0-D3(BJ) zero-point energy": 2.9, "heating to 298 K": -6.4}, "PBE0-D3(BJ)_entropy_at_298_K_J_per_mol_K": -164, "ωB97M-V_Gibbs_energy_at_1_bar_kJ_per_mol": {"298 K": 24, "500 K": 58, "700 K": 91}, "D3(BJ)_dispersion's_part_of_PBE0's_value_kJ_per_mol": -11.0}, "saddle_in_PBE0-D3(BJ)": {"imaginary_wavenumber_cm⁻¹": 381, "breaking": [{"bond": "F–H", "length_Å": 1.136, "order": 0.38}, {"bond": "Ti–O", "length_Å": 1.983, "order": 0.51}], "forming": [{"bond": "O–H", "length_Å": 1.193, "order": 0.42}, {"bond": "Ti–F", "length_Å": 2.253, "order": 0.19}], "moving_hydrogen's_intrinsic_charge_e": 0.41, "centre's_intrinsic_charge_e": 1.51, "atoms_Å": "Ti 0.000 0.000 0.000; C 2.694 -3.155 0.135; C 2.265 -1.875 0.835; C 3.379 -0.838 0.804; C 1.844 -2.164 2.269; O 1.146 -1.362 0.136; H 3.547 -3.607 0.645; H 1.874 -3.875 0.127; H 2.981 -2.949 -0.898; H 4.265 -1.208 1.325; H 3.655 -0.609 -0.227; H 3.047 0.081 1.287; H 1.044 -2.907 2.286; H 2.685 -2.552 2.847; H 1.486 -1.251 2.744; C -3.803 -1.587 0.069; C -2.385 -1.865 0.544; C -2.330 -1.935 2.063; C -1.846 -3.145 -0.075; O -1.585 -0.780 0.120; H -4.476 -2.392 0.371; H -4.164 -0.649 0.493; H -3.826 -1.503 -1.018; H -1.304 -2.090 2.399; H -2.699 -1.004 2.496; H -2.945 -2.757 2.434; H -0.805 -3.295 0.214; H -1.896 -3.089 -1.164; H -2.430 -4.007 0.253; C 0.676 3.316 1.687; C 0.132 2.039 2.309; C -1.373 2.131 2.507; C 0.832 1.733 3.625; O 0.414 0.968 1.427; H 1.751 3.226 1.522; H 0.498 4.169 2.345; H 0.188 3.499 0.730; H -1.754 1.203 2.937; H -1.867 2.302 1.550; H -1.620 2.951 3.184; H 0.452 0.802 4.050; H 0.664 2.535 4.345; H 1.907 1.629 3.468; C 2.207 -0.456 -3.133; C 0.756 -0.012 -3.083; C -0.177 -1.204 -3.232; C 0.471 1.036 -4.145; O 0.539 0.602 -1.811; H 2.433 -0.926 -4.092; H 2.403 -1.177 -2.339; H 2.870 0.400 -2.999; H 0.035 -1.949 -2.463; H -1.218 -0.889 -3.134; H -0.049 -1.674 -4.209; H 1.118 1.903 -4.006; H 0.647 0.629 -5.142; H -0.568 1.366 -4.089; F -1.008 1.844 -0.813; H -0.303 1.419 -1.596"}}, "rates": {"method": "Transition-state theory for this one path, with no tunnelling or recrossing, for a free precursor molecule in 100 Pa of the co-reactant. It's capped where the step or its reverse would outrun the collisions of hard spheres 5 Å across. Where the two bind by over about 90 kJ/mol, most of the precursor can be held as their complex, and reacts more slowly than this. It's the forward rate alone, in the high-pressure limit, so a small molecule at a reactor's pressure can be far slower, and a surface far faster. The rates aren't checked against measurements, and an error of 10 kJ/mol changes one 8-fold at 300 °C. The methods share their entropies, whose error can be tenfold too, and isn't in the spread.", "200 °C": {"log10_of_the_rate_per_s": {"ωB97M-V": 4.1, "PBE0-D3(BJ)": 4.0, "r²SCAN-D4": 5.3, "ωB97M(2)": 3.9}, "spread_across_methods_in_powers_of_ten": 1.4, "in_ωB97M-V": {"set_by": "the saddle", "ΔH_kJ_per_mol": -26, "log10_of_the_prefactor_of_exp(−ΔH/RT)_per_s": 1.3}}, "300 °C": {"log10_of_the_rate_per_s": {"ωB97M-V": 3.7, "PBE0-D3(BJ)": 3.6, "r²SCAN-D4": 4.7, "ωB97M(2)": 3.5}, "spread_across_methods_in_powers_of_ten": 1.1, "in_ωB97M-V": {"set_by": "the saddle", "ΔH_kJ_per_mol": -26, "log10_of_the_prefactor_of_exp(−ΔH/RT)_per_s": 1.3}}, "400 °C": {"log10_of_the_rate_per_s": {"ωB97M-V": 3.4, "PBE0-D3(BJ)": 3.4, "r²SCAN-D4": 4.2, "ωB97M(2)": 3.3}, "spread_across_methods_in_powers_of_ten": 1.0, "in_ωB97M-V": {"set_by": "the saddle", "ΔH_kJ_per_mol": -26, "log10_of_the_prefactor_of_exp(−ΔH/RT)_per_s": 1.4}}}, "species": [{"species": "Ti(OtBu)4", "name": "tetrakis(tert-butoxo)titanium", "formula": "C16H36O4Ti", "spin": "singlet", "starts_relaxed": {"by the learned potential": 48, "by DFT, until clearly higher": 2}, "in_PBE0-D3(BJ)": {"bonds_to_the_centre": [{"ligand": "OtBu", "count": 3, "distances_Å": {"Ti–O": 1.784}, "bond_order": 0.99, "relaxed_force_constant_N_per_m": 359, "ligand's_intrinsic_charge_e": -0.36}, {"ligand": "OtBu", "count": 1, "distances_Å": {"Ti–O": 1.801}, "bond_order": 0.95, "relaxed_force_constant_N_per_m": 336, "ligand's_intrinsic_charge_e": -0.38}], "angles_degrees": {"O–Ti–O": [108, 109, 110, 111]}, "centre's_charge_e": {"intrinsic": 1.48, "Bader": 2.32}, "dipole_moment_D": 1.62, "highest_filled_level_eV": -7.27, "orbital_gap_eV": 6.83, "zero_point_energy_kJ_per_mol": 1320.4, "entropy_at_298_K_J_per_mol_K": 778, "strongest_harmonic_infrared_bands_[cm⁻¹,km/mol]": [[1038, 605], [1048, 558], [1052, 402], [1215, 763], [3135, 497]], "atoms_Å": "Ti 0.000 0.000 0.000; C 2.161 -3.072 0.700; C 2.250 -1.683 1.317; C 3.409 -0.900 0.715; C 2.390 -1.777 2.829; O 1.049 -0.998 1.042; H 3.067 -3.646 0.899; H 1.310 -3.615 1.116; H 2.029 -2.996 -0.381; H 4.359 -1.404 0.902; H 3.273 -0.797 -0.363; H 3.454 0.100 1.150; H 1.535 -2.307 3.254; H 3.301 -2.311 3.103; H 2.428 -0.779 3.268; C -1.904 -3.122 -0.678; C -2.394 -1.944 0.153; C -3.822 -1.579 -0.224; C -2.292 -2.261 1.638; O -1.581 -0.828 -0.130; H -2.516 -4.008 -0.498; H -1.952 -2.881 -1.741; H -0.870 -3.360 -0.422; H -4.152 -0.713 0.353; H -3.879 -1.326 -1.284; H -4.502 -2.409 -0.026; H -2.638 -1.413 2.230; H -1.255 -2.468 1.907; H -2.900 -3.132 1.892; C -1.002 3.628 1.712; C -0.336 2.285 1.979; C -1.200 1.434 2.900; C 1.049 2.481 2.579; O -0.191 1.631 0.738; H -0.392 4.217 1.025; H -1.129 4.191 2.638; H -1.982 3.476 1.258; H -0.723 0.468 3.081; H -2.176 1.259 2.442; H -1.352 1.927 3.862; H 1.527 1.513 2.740; H 0.991 3.003 3.537; H 1.673 3.066 1.901; C 1.172 -1.611 -3.117; C 0.744 -0.156 -2.986; C -0.656 0.044 -3.550; C 1.740 0.760 -3.682; O 0.735 0.193 -1.620; H 1.207 -1.915 -4.165; H 0.469 -2.261 -2.593; H 2.164 -1.752 -2.685; H -1.372 -0.580 -3.012; H -0.961 1.086 -3.439; H -0.690 -0.218 -4.609; H 2.734 0.630 -3.252; H 1.791 0.540 -4.750; H 1.444 1.802 -3.554"}}, {"species": "HF", "name": "hydrogen fluoride", "formula": "HF", "smiles": "F", "spin": "singlet"}, {"species": "TiF(OtBu)3", "name": "tris(tert-butoxo)fluorotitanium", "formula": "C12H27FO3Ti", "spin": "singlet", "starts_relaxed": {"by the learned potential": 48, "by DFT, until clearly higher": 2}, "in_PBE0-D3(BJ)": {"bonds_to_the_centre": [{"ligand": "F", "count": 1, "distances_Å": {"Ti–F": 1.788}, "bond_order": 0.77, "relaxed_force_constant_N_per_m": 381, "ligand's_intrinsic_charge_e": -0.53}, {"ligand": "OtBu", "count": 3, "distances_Å": {"Ti–O": 1.775}, "bond_order": 1.02, "relaxed_force_constant_N_per_m": 375, "ligand's_intrinsic_charge_e": -0.34}], "angles_degrees": {"F–Ti–O": [110], "O–Ti–O": [109]}, "centre's_charge_e": {"intrinsic": 1.54, "Bader": 2.35}, "dipole_moment_D": 3.75, "highest_filled_level_eV": -7.76, "orbital_gap_eV": 7.07, "zero_point_energy_kJ_per_mol": 997.4, "entropy_at_298_K_J_per_mol_K": 658, "strongest_harmonic_infrared_bands_[cm⁻¹,km/mol]": [[616, 191], [716, 211], [1050, 1144], [1211, 442], [3138, 252]], "atoms_Å": "Ti 0.000 0.000 0.000; F 1.088 -1.094 0.903; C -2.761 0.853 2.161; C -2.957 0.041 0.889; C -3.628 0.880 -0.188; C -3.758 -1.221 1.168; O -1.688 -0.362 0.413; H -2.263 0.249 2.921; H -2.143 1.729 1.959; H -3.721 1.187 2.558; H -4.620 1.203 0.135; H -3.737 0.301 -1.106; H -3.030 1.767 -0.405; H -3.865 -1.809 0.255; H -4.753 -0.972 1.540; H -3.249 -1.833 1.913; C -0.502 3.679 -0.538; C 0.717 3.004 0.073; C 1.147 3.716 1.346; C 1.861 2.946 -0.929; O 0.362 1.683 0.429; H -0.822 3.143 -1.434; H -0.276 4.710 -0.816; H -1.327 3.688 0.176; H 1.997 3.202 1.796; H 0.328 3.725 2.068; H 1.434 4.748 1.134; H 2.160 3.951 -1.233; H 1.557 2.389 -1.817; H 2.724 2.445 -0.488; C -1.187 -1.706 -2.952; C -0.272 -0.494 -3.036; C -1.040 0.730 -3.513; C 0.916 -0.771 -3.943; O 0.237 -0.224 -1.745; H -0.632 -2.573 -2.593; H -1.605 -1.943 -3.932; H -2.008 -1.512 -2.260; H -1.872 0.942 -2.839; H -1.442 0.569 -4.515; H -0.385 1.602 -3.541; H 1.482 -1.627 -3.572; H 0.584 -0.988 -4.960; H 1.581 0.094 -3.972"}}, {"species": "tBuOH", "name": "tert-butanol", "formula": "C4H10O", "smiles": "CC(C)(C)O", "spin": "singlet"}], "run_times": ["search over shapes, conformers and spins, with the learned potential OrbMol-v2, 4 runs (2 to 57 atoms): 10 to 612 s each on 4 vCPUs (AMD EPYC).", "PBE0-D3(BJ) relaxations and vibrations, in the DFT code (57 atoms): 736 s on 32 vCPUs (AMD EPYC).", "single points in four functionals, with PBE0's charges and bond orders, in the DFT code, 2 runs (57 to 59 atoms): 264 to 273 s each on 32 vCPUs (AMD EPYC).", "PBE0-D3(BJ) relaxations and vibrations, in the DFT code, 2 runs (2 to 15 atoms): 4 to 30 s each on 4 vCPUs (AMD EPYC).", "single points in four functionals, with PBE0's charges and bond orders, in the DFT code, 2 runs (2 to 15 atoms): 9 to 38 s each on 4 vCPUs (AMD EPYC).", "PBE0-D3(BJ) relaxations and vibrations, in the DFT code (44 atoms): 628 s on 16 vCPUs (AMD EPYC).", "single points in four functionals, with PBE0's charges and bond orders, in the DFT code (44 atoms): 260 s on 16 vCPUs (AMD EPYC).", "search for the saddle point, with the learned potential OrbMol-v2 (59 atoms): 4,233 s on 4 vCPUs (AMD EPYC).", "PBE0-D3(BJ) saddle search and vibrations, in the DFT code (59 atoms): 564 s on 32 vCPUs (AMD EPYC)."]}